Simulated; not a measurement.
{"formula": "RbAcSiSe4", "space_group": "P2_1/m", "property": "electric field gradients and quadrupole couplings", "method": {"name": "r²SCAN+rVV10", "program": "dft", "known_error": "In our tests on 74 crystals, 83 quadrupole couplings of various elements lay typically 10% from the measured ones, and within 25% four times in five, though small ones can be far off."}, "notes": ["The gradients are for atoms at rest. Vzz is the tensor's principal value of largest size. A coupling is the size of eQVzz/h, for the isotope's tabulated quadrupole moment Q (Stone, IAEA, INDC(NDS)-0833, 2021). A site's number counts its element's sites in the structure's order.", "We haven't compared a gradient at Ac with measurement, so the known error doesn't cover it.", "The values leave out spin–orbit coupling.", "The remaining notes are on the crystal's structure and ground state.", "The gap in r²SCAN+rVV10 is typically 20 to 30% too narrow, by our tests."], "caution": "Some of these results are doubtful; see the notes after them.", "structure": {"cell": {"a": 6.895, "b": 7.01, "c": 9.367, "beta": 108.38}, "sites": [["Rb", "2e", 0.2202, 0.25, 0.4305], ["Ac", "2e", 0.2675, 0.25, 0.9501], ["Si", "2e", 0.7, 0.25, 0.8066], ["Se", "2e", 0.8792, 0.25, 0.0587], ["Se", "2e", 0.8969, 0.25, 0.6562], ["Se", "4f", 0.4875, 0.5054, 0.7646]], "relaxed_in": "r²SCAN+rVV10", "starting_structure": "a calculated one from the Alexandria database"}, "values": {"sites": {"Rb": {"Vzz_1e21_V_per_m2": 2.23, "asymmetry": 0.87, "Vzz_axis": "at 53° to its shortest bond (to Se)", "isotope": "87Rb", "quadrupole_coupling_size_MHz": 7.19, "highest_NQR_line_MHz": 4.02}, "Ac": {"Vzz_1e21_V_per_m2": -17.5, "asymmetry": 0.72}, "Si": {"Vzz_1e21_V_per_m2": -1.04, "asymmetry": 0.93}, "Se1": {"Vzz_1e21_V_per_m2": 22.0, "asymmetry": 0.1}, "Se2": {"Vzz_1e21_V_per_m2": 27.3, "asymmetry": 0.1}, "Se3": {"Vzz_1e21_V_per_m2": 22.9, "asymmetry": 0.07}}}, "ground_state": {"method": "r²SCAN+rVV10", "program": "dft", "energy_above_hull_meV_per_atom": 0, "magnetic_order": "none"}, "notes_on_the_results": {"notes": ["Where the asymmetry is near 1, Vzz's sign and axis say little."]}, "run_times": {"this_property": ["r²SCAN+rVV10 single point with electric field gradients (14 atoms, 96 k-points): 19 s on 16 vCPUs (Intel Xeon)."]}}